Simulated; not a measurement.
{"formula": "CaBi4S7", "space_group": "Cm", "property": "orbital make-up of the electronic states", "method": {"name": "r²SCAN+rVV10, with Löwdin's projections of the states", "program": "our DFT code", "known_error": "In our tests on 61 crystals, our DFT code and VASP agreed within 0.05 eV on a centre and 1 point on a share nine times in ten, but another choice of orbitals often changes a share by 10 to 60% of itself, and typically moves a centre by 0.1 eV, or by 0.3 for an early metal's d and 0.7 for a metal's p."}, "notes": ["Our DFT code projects the states on free atoms' orbitals, made orthogonal by Löwdin's method, and our own script averages over energy, so counts and shares are approximate.", "A shell's centre is the mean energy of the middle 80% of its filled states, over all its element's atoms, and its marks are the means around their 10% and 90% points. Its count includes its share of the bonds, so a formally empty shell has one too.", "Energies are from the valence-band top, and states are counted down to −17 eV. A shell may have gaps between its marks, so its centre is a mean and needn't be a level. Weight in a distant band can pull a mark far out, and the centre too.", "The shares of the highest filled and the lowest empty state are means over any states that are degenerate with them. Those within 0.3 eV can differ, since a flatter band nearby can outweigh that state.", "The rest of the states lies in shells that aren't named, such as most elements' outer s, or in no orbital, as between the atoms. Most metals' empty p shells aren't projected on, so their neighbours' counts and shares take in part of that weight.", "The empty d shell of Ca is projected on for the shares, and not for the counts.", "The d shell of Ca is wide enough to take in part of the neighbours' states, so its weight in the filled states can be too high.", "These states are calculated without spin–orbit coupling, which would split Bi 6p.", "The remaining notes are on the crystal's structure and ground state.", "Without spin–orbit coupling, the gap in r²SCAN+rVV10 of a compound of Pb, Bi or Po can be far wider than the real one, as it is in PbTe and Bi₂Te₃.", "With spin–orbit coupling a gap in r²SCAN+rVV10 is usually too narrow, so it needn't be nearer the real one than the gap without."], "structure": {"cell": {"a": 13.419, "b": 3.987, "c": 11.855, "beta": 104.1}, "sites": [["Ca", "2a", 0, 0, 0], ["Bi", "2a", 0.1259, 0, 0.4453], ["Bi", "2a", 0.2505, 0, 0.8616], ["Bi", "2a", 0.425, 0, 0.5844], ["Bi", "2a", 0.767, 0, 0.1867], ["S", "2a", 0.0703, 0, 0.656], ["S", "2a", 0.1399, 0, 0.2152], ["S", "2a", 0.3804, 0, 0.072], ["S", "2a", 0.4801, 0, 0.3836], ["S", "2a", 0.6421, 0, 0.9705], ["S", "2a", 0.7868, 0, 0.4591], ["S", "2a", 0.8569, 0, 0.7868]], "relaxed_in": "r²SCAN+rVV10", "starting_structure": "a calculated one from the Alexandria database"}, "values": {"filled_shells": {"Bi 6s": {"electrons_per_atom": 2.0, "centre_eV": -10.09, "lower_mark_eV": -13.6, "upper_mark_eV": -3.3}, "Bi 6p": {"electrons_per_atom": 2.2, "centre_eV": null, "lower_mark_eV": null, "upper_mark_eV": -2.0}, "S 3p": {"electrons_per_atom": 4.8, "centre_eV": -2.28, "lower_mark_eV": -4.8, "upper_mark_eV": -0.8}}, "shares_within_0.3_eV_of_the_valence_band_top_percent": {"S 3p": 82, "Bi 6s": 12, "Bi 6p": 3, "Ca 3d": 1, "the rest": 2}, "shares_within_0.3_eV_of_the_conduction_band_bottom_percent": {"Bi 6p": 66, "S 3p": 15, "Bi 6s": 1, "Ca 3d": 1, "the rest": 17}, "shares_of_the_highest_filled_state_percent": {"S 3p": 86, "Bi 6s": 11, "the rest": 2}, "shares_of_the_lowest_empty_state_percent": {"Bi 6p": 68, "S 3p": 11, "Bi 6s": 1, "Ca 3d": 1, "the rest": 19}}, "ground_state": {"method": "r²SCAN+rVV10", "program": "our DFT code", "energy_above_hull_meV_per_atom": 24, "magnetic_order": "none"}, "notes_on_the_results": {"notes": ["Part of Bi 6p lies far down, among the s bands, which pull its lower mark down to −12.2 eV, and can pull its centre too, which comes out at −4.36 eV, so neither is given as a value."]}, "run_times": {"this_property": ["Our DFT code, r²SCAN+rVV10 single point with density of states, 2 runs (12 atoms, 147 k-points, 1,125-point k-mesh for the density of states): 68 to 72 s each on 16 vCPUs (AMD EPYC).", "Of these, the runs added for the analysis of the shells (methods run: r²SCAN+rVV10) used 18 vCPU-minutes.", "Of these, the runs added for the analysis of the band edges (methods run: r²SCAN+rVV10) used 19 vCPU-minutes.", "A calculation may also rest on runs that weren't added for it."]}}